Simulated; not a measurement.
{"formula": "KCu4As2", "space_group": "R-3m", "property": "surface energy and work function", "of": {"face": "(1 0 -1 1)", "termination": "half a plane of K, with Cu at 0.51 Å beneath it as cut"}, "method": {"name": "r²SCAN on a slab", "program": "dft", "known_error": "In our r²SCAN tests, work functions were 0.2 eV too low on average and up to 0.7 (37 faces of 16 crystals), and five elements' mean surface energies within 21% of measurement; compounds' are untested."}, "notes": ["The surface stress is rough: in our test on one face of a metal, it went from 0.8 to 1.9 N/m with the mesh and the thickness.", "The cut leaves half of one plane on each side, and a face that ends in a whole plane can have very different values.", "The cut breaks 16.9 Cu–As (2.42 to 2.73 Å), 11.2 Cu–Cu (2.50 to 2.60 Å) and 8.4 K–As (3.36 Å) bonds per nm², for the two new faces together.", "The slab is bare and stoichiometric. A learned potential (PET-OMat) chose its cut and starting positions, from which r²SCAN relaxed it, with its middle held. A reconstruction may have been missed, and no other thickness was tried."], "caution": "Some of these results are doubtful; see the notes after them.", "values": {"surface_energy_J_per_m2": 0.84, "work_function_eV": 3.42, "tensile_surface_stress_averaged_over_directions_N_per_m": -0.6, "outer_atoms_move_out_from_slab_middle_A": {"K": 0.17}}, "structure": {"cell": {"a": 4.086, "c": 25.89}, "sites": [["K", "3a", 0, 0, 0], ["Cu", "6c", 0, 0, 0.1455], ["Cu", "6c", 0, 0, 0.4467], ["As", "6c", 0, 0, 0.2409]], "relaxed_in": "r²SCAN", "starting_structure": "a calculated one from the Materials Project", "slab": {"atoms": 56, "thickness_A": 14.0, "surface_cell": {"a": 8.17, "b": 8.95, "gamma": 103.2}}}, "ground_state": {"method": "r²SCAN", "program": "dft", "energy_above_hull_meV_per_atom": 0, "magnetic_order": "none"}, "notes_on_the_results": {"notes": ["Those differ slightly, which adds to the error of any difference between the runs, and can by itself fail a check.", "Another cut of this face gives 0.89 J/m², as the mean of its two sides.", "Another cut of this face gives 0.86 J/m², as the mean of its two sides."]}, "run_times": {"this_property": ["The learned potential PET-OMat, first guess at the structure, which DFT may not use (7 atoms): 8 s on 4 vCPUs (Intel Xeon).", "The learned potential PET-OMat, screening and relaxations of candidate slabs, 3 runs (at most 112 atoms): from 57 s (1 face) to 5.5 min (14 faces) on 16 vCPUs, summing to 7.6 min.", "r²SCAN relaxation in a fixed cell, 6 runs (cell with vacuum): from 65 s (28 atoms, 54 k-points, 4 steps) to 5.0 min (56 atoms, 25 k-points, 5 steps) on 16 vCPUs, summing to 14 min.", "r²SCAN single point (28 atoms, 112 k-points, cell with vacuum): 3.0 min on 16 vCPUs (Intel Xeon).", "r²SCAN single point, 8 runs: from 77 s (14 atoms, 931 k-points) to 3.4 min (56 atoms, 49 k-points, cell with vacuum) on 16 vCPUs (Intel Xeon), summing to 17 min.", "r²SCAN single point, 2 runs (7 atoms, 1,862 k-points): 1.9 to 2.5 min each on 4 vCPUs (Intel Xeon).", "Together these used 12 vCPU-hours.", "These runs were for 6 cuts of its faces together."]}}